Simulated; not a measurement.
{"formula": "Zn2In2O5", "space_group": "R3m", "property": "electric field gradients and quadrupole couplings", "method": {"name": "r²SCAN", "program": "dft", "known_error": "In our tests on 74 crystals, 83 quadrupole couplings of various elements lay typically 10% from the measured ones, and within 25% four times in five, though small ones can be far off."}, "notes": ["The gradients are for atoms at rest. Vzz is the tensor's principal value of largest size. A coupling is the size of eQVzz/h, for the isotope's tabulated quadrupole moment Q (Stone, IAEA, INDC(NDS)-0833, 2021). A site's number counts its element's sites in the structure's order.", "Spin–orbit coupling is left out, which can move the gradients at and beside In. In our tests it moved some heavy elements' by next to nothing, and Bi's in Bi₂Se₃ by over half.", "The remaining notes are on the crystal's structure and ground state.", "The gap of an oxide of Zn, Cd, In or tetravalent Sn in r²SCAN is often half the real one."], "values": {"sites": {"Zn1": {"Vzz_1e21_V_per_m2": -1.92, "asymmetry": 0.0, "isotope": "67Zn", "quadrupole_coupling_size_MHz": 5.67, "highest_NQR_line_MHz": 1.7}, "Zn2": {"Vzz_1e21_V_per_m2": -1.48, "asymmetry": 0.0, "isotope": "67Zn", "quadrupole_coupling_size_MHz": 4.37, "highest_NQR_line_MHz": 1.31}, "In1": {"Vzz_1e21_V_per_m2": 1.6, "asymmetry": 0.0, "Vzz_axis": "along c (towards a neighbouring O)", "isotope": "115In", "quadrupole_coupling_size_MHz": 29.9, "highest_NQR_line_MHz": 4.98}, "In2": {"Vzz_1e21_V_per_m2": 10.0, "asymmetry": 0.0, "Vzz_axis": "along c", "isotope": "115In", "quadrupole_coupling_size_MHz": 187, "highest_NQR_line_MHz": 31.2}, "O1": {"Vzz_1e21_V_per_m2": -7.83, "asymmetry": 0.0, "isotope": "17O", "quadrupole_coupling_size_MHz": 4.85, "highest_NQR_line_MHz": 1.45}, "O2": {"Vzz_1e21_V_per_m2": -0.3, "asymmetry": 0.0, "isotope": "17O", "quadrupole_coupling_size_MHz": 0.183, "highest_NQR_line_MHz": 0.055}, "O3": {"Vzz_1e21_V_per_m2": -1.28, "asymmetry": 0.0, "isotope": "17O", "quadrupole_coupling_size_MHz": 0.794, "highest_NQR_line_MHz": 0.238}, "O4": {"Vzz_1e21_V_per_m2": -1.26, "asymmetry": 0.0, "isotope": "17O", "quadrupole_coupling_size_MHz": 0.781, "highest_NQR_line_MHz": 0.234}, "O5": {"Vzz_1e21_V_per_m2": -0.077, "asymmetry": 0.0, "isotope": "17O", "quadrupole_coupling_size_MHz": 0.047, "highest_NQR_line_MHz": 0.014}}}, "structure": {"cell": {"a": 3.433, "c": 34.108}, "sites": [["Zn", "3a", 0, 0, 0], ["Zn", "3a", 0, 0, 0.1592], ["In", "3a", 0, 0, 0.4132], ["In", "3a", 0, 0, 0.5793], ["O", "3a", 0, 0, 0.0805], ["O", "3a", 0, 0, 0.2165], ["O", "3a", 0, 0, 0.3495], ["O", "3a", 0, 0, 0.4772], ["O", "3a", 0, 0, 0.9429]], "relaxed_in": "r²SCAN", "starting_structure": "a calculated one from the Alexandria database"}, "ground_state": {"method": "r²SCAN", "program": "dft", "energy_above_hull_meV_per_atom": 94, "magnetic_order": "none"}, "notes_on_the_results": {"notes": ["By Löwdin's projections, In1's p orbital along the axis of Vzz holds 0.44 electrons, and the two across it 0.41 each on average; In2's p orbital along the axis of Vzz holds 0.39 electrons, and the two across it 0.39 each on average. These counts move charge from anions to cations, so they compare only between sites with like neighbours, and to about 0.03 electron. In our tests an imbalance of under 0.2 electron followed the gradient poorly."]}, "run_times": {"this_property": ["r²SCAN single point with electric field gradients (9 atoms, 432 k-points): 10 s on 4 vCPUs (AMD EPYC).", "r²SCAN single point (9 atoms, 432 k-points): 13 s on 4 vCPUs (AMD EPYC).", "Together these used 92 vCPU-seconds."]}}